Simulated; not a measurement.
{"material": "amorphous SiO₂/largely crystalline HfO₂ with an oxide layer of 75% P and 25% Ba", "family": "dipole layers between amorphous silica and largely crystalline hafnia", "design": {"dopant": "P", "codopant": "Ba", "share": 25}, "added_cations_1e14_per_cm2": {"Ba": 1.81, "P": 5.44}, "method": "Learned potentials made this structure. NEP89 quenched the two films, and PET-MAD relaxed them, and then, with every mass set to 25 u, melted the middle of the stack at 5000 K, held it at 3200 K for 4.5 ps, cooled it to 1400 K in 9 ps and then to 100 K, and relaxed it. r²SCAN at 500 eV (PAW, Γ point, dipole correction) then relaxed it for up to 12 steps, towards 0.12 eV/Å. Atoms tagged 0 stayed where the potentials put them, and those tagged 2 moved as one body. The undoped stacks' and crystalline oxides' values were calculated beforehand in the DFT code, with the same PAW files. A threshold shift is the vacuum step of a blank, which is the same stack with a layer of HfO₂, less this stack's. In trials with P alone, no chain of bonds joined the silica to the hafnia in 3 of 16 cells. The shift of such a cell is that of two separate faces with the oxide between them, and not of a bonded gate stack.", "check_against_measurements": "This method missed its check: for six elements, differences between mean shifts were 0.32 V off, where 0.25 was allowed and predicting no change gives 0.44. That supports a large change's direction, and not its size. The other quantities are unchecked. No measured shift was compared for Ba. No measured shift was compared for P.", "limits": "There is no silicon channel, gate metal or fixed charge, and the layer was put at the interface by hand. The potentials have no explicit long-range electrostatics. PET-MAD's energies favour large dipoles more than r²SCAN's do, so it probably exaggerates differences between layers. The slab's free faces can set its gap. The melt's height is fixed by an assumed volume for each oxide, which the added thickness mostly repeats.", "note": "This is one small glass. Its step scatters from glass to glass by 0.6 to 1.2 V, depending on the layer, so only the mean of many is a prediction. A state's shares are as the DFT code divides it among the atoms, and another division would give other shares.", "zero_of_the_shifts": "The blank only adds HfO₂ to HfO₂, which should shift nothing, yet its vacuum step lies 0.26 ± 0.05 V from that of the stack with no layer, for an unknown cause. So the zero of these shifts is unsure by about that much, and those from the blank were mostly more negative than the measured ones.", "threshold_shift_of_all_cells_V": {"mean": -0.817, "standard_error": 0.097, "cells": 127, "mean_from_the_stack_with_no_layer": -0.553}, "r2SCAN": {"vacuum_step_hafnia_less_silica_eV": -1.999, "slab_gap_eV": 2.789, "highest_filled_state_shares": {"O": 0.94, "Si": 0.05, "Hf": 0.0, "P": 0.0, "Ba": 0.01}, "lowest_empty_state_shares": {"O": 0.43, "Si": 0.0, "Hf": 0.56, "P": 0.0, "Ba": 0.0}, "threshold_shift_V": 1.452, "largest_force_left_eV_per_angstrom": 0.101, "dopants": {"Ba": {"effective_coordination_number": 4.4, "oxygen_bond_angstrom": 2.629, "share_of_its_oxygens_on_Si": 0.44, "share_of_its_oxygens_on_Hf": 0.0}, "P": {"effective_coordination_number": 3.85, "oxygen_bond_angstrom": 1.534, "share_of_its_oxygens_on_Si": 0.18, "share_of_its_oxygens_on_Hf": 0.55}}, "Si_O_Si_bridges": 44, "oxygens_on_one_Si": 8, "O_O_bonds": 0}, "structure_from_the_learned_potentials": {"cell_angstrom": [10.5, 10.5, 30.0], "elements": "O O Si Si O O O O O Si O O O Si Si Si O O Si O Si O O Si O Si O Si O O O O O O O Si Si O Si O Si Si Si O O O Si Si O Si O O O O Si O O Si O O O O O O Si O O O O O Si O Hf O O O O Hf Hf Hf O O O O O Hf O Hf O Hf O O O O Hf Hf O O Hf O O O Hf Hf Hf O O O O Hf O O Hf O O Hf Hf O O O O O O O O Hf O Hf O O O O Hf O O O Hf Hf O Hf O O Hf O P O O O P O O Ba O P O P O O O O O O P O Ba O P O O", "tags": "0101110001010011111010110011101101100000001000010100000110111011010100112212122211112121211122221212111212221122211211221221111211121221222112121111111111111111111111111", "positions_angstrom": [[4.548, 9.423, 6.179], [9.942, 3.56, 9.155], [1.286, 8.733, 8.788], [0.773, 2.698, 9.548], [3.651, 1.647, 13.307], [3.49, 0.989, 10.632], [8.358, 1.677, 8.349], [8.595, 7.397, 7.642], [8.01, 4.345, 7.454], [4.325, 6.614, 10.162], [7.079, 8.586, 5.689], [0.643, 1.762, 10.841], [4.397, 6.359, 8.566], [4.321, 5.8, 7.069], [5.535, 8.808, 11.927], [3.346, 0.556, 12.238], [8.824, 8.438, 10.056], [8.699, 3.646, 11.588], [9.412, 4.992, 11.26], [0.946, 1.65, 8.331], [9.359, 7.222, 9.095], [2.76, 8.645, 8.1], [5.916, 1.223, 9.57], [4.693, 4.211, 11.757], [8.089, 6.135, 5.463], [7.242, 4.876, 6.11], [6.975, 9.573, 11.578], [4.42, 1.905, 9.68], [4.434, 9.842, 12.427], [6.336, 0.711, 5.207], [4.929, 8.064, 10.61], [2.731, 6.348, 10.474], [6.229, 2.314, 7.246], [5.889, 7.825, 13.192], [3.055, 4.386, 12.102], [0.662, 1.818, 6.72], [0.393, 9.435, 6.113], [3.767, 2.085, 8.181], [6.037, 2.273, 5.649], [2.039, 2.406, 6.144], [8.977, 3.139, 7.918], [6.831, 1.205, 8.247], [0.687, 0.19, 11.22], [0.237, 0.528, 5.814], [6.647, 10.227, 7.626], [4.456, 2.57, 5.508], [3.451, 2.866, 6.763], [8.551, 9.204, 11.43], [1.895, 8.942, 5.671], [2.046, 4.939, 10.945], [9.952, 2.892, 6.635], [6.951, 3.549, 5.137], [3.434, 4.455, 7.046], [9.718, 8.455, 5.52], [8.378, 7.651, 6.055], [4.728, 3.292, 10.408], [1.945, 3.803, 9.756], [3.227, 8.516, 6.526], [9.595, 10.428, 11.579], [0.538, 5.119, 11.451], [8.914, 8.389, 12.824], [3.613, 6.975, 6.199], [5.489, 3.788, 13.035], [5.185, 5.628, 11.097], [6.135, 9.835, 6.128], [8.985, 5.899, 9.949], [0.512, 7.299, 8.964], [8.999, 5.943, 12.608], [0.296, 9.447, 7.726], [5.799, 5.492, 6.503], [6.499, 7.717, 14.685], [1.188, 9.614, 10.115], [1.424, 0.13, 23.333], [5.259, 8.884, 22.854], [5.896, 8.581, 19.915], [0.056, 0.133, 24.806], [2.44, 9.085, 19.856], [9.261, 1.879, 24.433], [1.423, 7.13, 23.332], [9.261, 8.878, 24.436], [10.48, 7.202, 14.265], [8.859, 8.279, 19.686], [4.005, 0.482, 21.071], [9.704, 1.549, 18.381], [5.304, 7.132, 24.812], [9.295, 7.228, 17.943], [8.116, 0.129, 24.862], [3.994, 5.313, 20.833], [2.536, 1.88, 23.05], [0.451, 5.226, 20.628], [3.953, 3.296, 21.207], [3.839, 7.504, 18.025], [0.057, 7.132, 24.807], [8.116, 3.63, 24.86], [4.008, 8.878, 24.437], [6.673, 7.13, 23.338], [7.421, 6.29, 18.055], [0.009, 5.385, 22.849], [2.618, 1.88, 20.669], [7.784, 1.88, 23.05], [9.263, 0.036, 20.549], [0.787, 7.145, 21.248], [7.632, 4.668, 19.575], [1.424, 3.63, 23.333], [4.215, 8.908, 20.869], [8.115, 7.129, 24.863], [5.304, 0.131, 24.811], [7.785, 5.381, 23.049], [5.301, 1.977, 16.844], [5.561, 1.926, 20.77], [7.787, 8.879, 23.05], [5.305, 3.631, 24.812], [4.008, 5.379, 24.438], [5.576, 5.47, 19.613], [1.195, 3.35, 21.286], [4.009, 1.878, 24.439], [7.48, 9.768, 19.642], [3.776, 7.13, 21.486], [0.009, 8.884, 22.85], [5.258, 5.384, 22.855], [9.51, 5.652, 19.301], [0.056, 3.631, 24.805], [2.863, 3.63, 24.86], [0.585, 8.049, 18.591], [7.005, 3.347, 18.21], [10.104, 1.843, 20.522], [6.684, 3.562, 21.123], [6.673, 0.129, 23.339], [6.719, 0.338, 21.267], [10.413, 6.183, 16.561], [9.196, 3.605, 20.507], [2.864, 0.129, 24.861], [5.404, 6.4, 17.674], [0.009, 1.884, 22.848], [2.537, 8.88, 23.046], [1.204, 0.386, 21.206], [9.26, 5.379, 24.435], [6.672, 3.63, 23.338], [5.257, 1.885, 22.854], [2.322, 8.824, 17.828], [1.302, 2.074, 19.157], [2.863, 7.129, 24.86], [0.316, 8.951, 20.457], [2.536, 5.38, 23.048], [0.933, 6.682, 15.536], [1.034, 2.362, 16.641], [5.091, 4.456, 17.009], [1.149, 0.054, 17.684], [0.633, 1.505, 17.782], [1.816, 5.647, 14.959], [1.645, 7.938, 16.044], [7.466, 2.277, 13.292], [7.962, 6.897, 14.578], [9.112, 7.075, 13.581], [4.012, 2.11, 18.984], [6.185, 3.368, 16.884], [3.997, 10.426, 17.601], [9.064, 8.584, 16.392], [5.998, 0.853, 18.968], [1.782, 0.012, 12.389], [5.64, 6.957, 15.768], [8.536, 0.505, 15.587], [8.062, 9.751, 16.201], [6.905, 9.2, 15.224], [3.048, 3.377, 14.847], [2.275, 5.259, 19.876], [4.767, 1.113, 18.069], [6.988, 3.4, 15.659], [7.412, 9.829, 17.61]]}, "structure_after_r2SCAN": {"cell_angstrom": [10.5, 10.5, 30.0], "elements": "O O Si Si O O O O O Si O O O Si Si Si O O Si O Si O O Si O Si O Si O O O O O O O Si Si O Si O Si Si Si O O O Si Si O Si O O O O Si O O Si O O O O O O Si O O O O O Si O Hf O O O O Hf Hf Hf O O O O O Hf O Hf O Hf O O O O Hf Hf O O Hf O O O Hf Hf Hf O O O O Hf O O Hf O O Hf Hf O O O O O O O O Hf O Hf O O O O Hf O O O Hf Hf O Hf O O Hf O P O O O P O O Ba O P O P O O O O O O P O Ba O P O O", "tags": "0101110001010011111010110011101101100000001000010100000110111011010100112212122211112121211122221212111212221122211211221221111211121221222112121111111111111111111111111", "positions_angstrom": [[4.548, 9.423, 6.179], [9.935, 3.58, 9.146], [1.286, 8.733, 8.788], [0.777, 2.733, 9.523], [3.64, 1.688, 13.294], [3.475, 1.038, 10.616], [8.358, 1.677, 8.349], [8.595, 7.397, 7.642], [8.01, 4.345, 7.454], [4.283, 6.689, 10.13], [7.079, 8.586, 5.689], [0.704, 1.815, 10.835], [4.397, 6.359, 8.566], [4.321, 5.8, 7.069], [5.548, 8.924, 11.746], [3.348, 0.603, 12.218], [8.855, 8.569, 9.923], [8.651, 3.679, 11.503], [9.355, 5.039, 11.241], [0.946, 1.65, 8.331], [9.358, 7.268, 9.077], [2.76, 8.645, 8.1], [5.913, 1.259, 9.569], [4.614, 4.294, 11.737], [8.089, 6.135, 5.463], [7.242, 4.876, 6.11], [6.973, 9.698, 11.385], [4.423, 1.945, 9.68], [4.457, 9.902, 12.356], [6.336, 0.711, 5.207], [4.904, 8.157, 10.47], [2.683, 6.448, 10.438], [6.229, 2.314, 7.246], [5.963, 7.895, 12.945], [2.966, 4.453, 12.03], [0.662, 1.818, 6.72], [0.393, 9.435, 6.113], [3.767, 2.085, 8.181], [6.037, 2.273, 5.649], [2.039, 2.406, 6.144], [8.977, 3.139, 7.918], [6.831, 1.205, 8.247], [0.714, 0.233, 11.194], [0.237, 0.528, 5.814], [6.647, 10.227, 7.626], [4.456, 2.57, 5.508], [3.451, 2.866, 6.763], [8.544, 9.314, 11.291], [1.895, 8.942, 5.671], [1.98, 5.034, 10.868], [9.952, 2.892, 6.635], [6.951, 3.549, 5.137], [3.434, 4.455, 7.046], [9.718, 8.455, 5.52], [8.378, 7.651, 6.055], [4.722, 3.333, 10.421], [1.911, 3.887, 9.693], [3.227, 8.516, 6.526], [9.618, 10.49, 11.537], [0.482, 5.206, 11.41], [8.843, 8.38, 12.613], [3.613, 6.975, 6.199], [5.332, 3.93, 13.074], [5.11, 5.712, 11.096], [6.135, 9.835, 6.128], [8.922, 5.998, 9.978], [0.512, 7.299, 8.964], [8.916, 5.898, 12.659], [0.296, 9.447, 7.726], [5.799, 5.492, 6.503], [6.492, 7.995, 14.451], [1.203, 9.634, 10.105], [1.208, 0.641, 22.948], [5.043, 9.396, 22.468], [5.812, 9.0, 19.672], [-0.16, 0.645, 24.42], [2.226, 9.633, 19.507], [9.045, 2.391, 24.048], [1.208, 7.642, 22.946], [9.045, 9.39, 24.05], [10.445, 7.324, 14.088], [8.706, 8.763, 19.385], [3.816, 0.979, 20.668], [9.468, 1.952, 18.048], [5.088, 7.644, 24.426], [9.112, 7.719, 17.637], [7.9, 0.641, 24.476], [3.796, 5.813, 20.52], [2.32, 2.391, 22.664], [0.295, 5.741, 20.252], [3.742, 3.78, 20.794], [3.742, 8.123, 17.872], [-0.159, 7.644, 24.421], [7.9, 4.142, 24.475], [3.793, 9.39, 24.052], [6.457, 7.642, 22.953], [7.238, 6.76, 17.767], [-0.207, 5.897, 22.463], [2.414, 2.37, 20.244], [7.568, 2.392, 22.664], [9.053, 0.526, 20.24], [0.629, 7.647, 20.886], [7.437, 5.177, 19.289], [1.208, 4.142, 22.947], [4.032, 9.389, 20.453], [7.9, 7.641, 24.477], [5.089, 0.643, 24.425], [7.569, 5.892, 22.663], [5.169, 2.487, 16.47], [5.366, 2.431, 20.355], [7.571, 9.391, 22.664], [5.089, 4.143, 24.427], [3.792, 5.891, 24.053], [5.384, 5.983, 19.333], [0.993, 3.846, 20.894], [3.793, 2.39, 24.053], [7.312, 10.24, 19.311], [3.559, 7.653, 21.128], [-0.206, 9.396, 22.464], [5.042, 5.896, 22.469], [9.309, 6.166, 19.019], [-0.16, 4.143, 24.419], [2.648, 4.142, 24.475], [0.408, 8.531, 18.268], [6.734, 3.79, 18.023], [9.895, 2.333, 20.16], [6.454, 4.074, 20.801], [6.458, 0.64, 22.953], [6.516, 0.867, 20.881], [10.304, 6.543, 16.437], [8.964, 4.062, 20.148], [2.648, 0.641, 24.475], [5.226, 6.915, 17.43], [-0.207, 2.396, 22.462], [2.322, 9.392, 22.66], [0.999, 0.917, 20.826], [9.044, 5.891, 24.049], [6.456, 4.142, 22.953], [5.042, 2.397, 22.469], [2.134, 9.314, 17.491], [1.081, 2.595, 18.736], [2.647, 7.641, 24.474], [0.125, 9.456, 20.111], [2.32, 5.892, 22.662], [0.865, 6.945, 15.414], [0.702, 2.776, 16.223], [4.942, 4.958, 16.717], [0.953, 0.523, 17.334], [0.381, 1.954, 17.41], [1.794, 5.887, 14.982], [1.55, 8.259, 15.803], [7.376, 2.489, 13.3], [7.922, 7.106, 14.53], [9.047, 7.147, 13.477], [3.85, 2.576, 18.583], [6.047, 3.887, 16.621], [3.794, 10.947, 17.139], [9.079, 9.06, 16.039], [5.81, 1.248, 18.55], [1.795, 0.035, 12.374], [5.507, 7.469, 15.559], [8.344, 0.963, 15.398], [7.97, 10.12, 15.881], [6.948, 9.528, 14.799], [2.892, 3.558, 14.654], [2.108, 5.774, 19.503], [4.601, 1.585, 17.652], [6.985, 3.955, 15.504], [7.249, 10.034, 17.262]]}, "run_times": ["melt and quench of 2 cells with the learned potential PET-MAD, 64 runs (169 atoms): 2,009 to 7,471 s each on 4 vCPUs (AMD EPYC, Intel Xeon).", "r²SCAN relaxation, 128 runs (169 atoms): 152 to 1,384 s each on 16 vCPUs (AMD EPYC, Intel Xeon).", "HSE06 single point, 4 runs (169 atoms): 619 to 763 s each on 16 vCPUs (AMD EPYC)."]}